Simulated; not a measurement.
{"formula": "K2CoSi3O8", "space_group": "P1", "property": "orbital make-up of the electronic states", "method": {"name": "r²SCAN+U (U = 2.3 eV on Co), with Löwdin's projections of the states", "program": "our DFT code", "known_error": "In our tests on eleven compounds of Cr to Ni, VASP's U, which acts on other orbitals than our DFT code's, gave the d states 1 to 9 points more of the valence edge, in one made the lowest empty state another band's, and moved the d states' centre up by up to 0.4 eV and the anion's p down by up to 0.6 in the five where those were compared, while another choice of orbitals often changes a share by 10 to 60% of itself."}, "notes": ["Our DFT code projects the states on free atoms' orbitals, made orthogonal by Löwdin's method, and our own script averages over energy, so counts and shares are approximate.", "A shell's centre is the mean energy of the middle 80% of its filled states, over all its element's atoms, and its marks are the means around their 10% and 90% points. Its count includes its share of the bonds, so a formally empty shell has one too.", "What a shell has below the lowest energy that is counted, as in the 2s bands of N, O and F, is left out, so its count can be short.", "Energies are from the valence-band top, and states are counted down to −12 eV, or −17 for K 3p. A shell may have gaps between its marks, so its centre is a mean and needn't be a level. Weight in a distant band can pull a mark far out, and the centre too.", "The U lowers the filled states of the shell that it acts on and raises the empty ones, so these figures depend on its size.", "The shares of the highest filled and the lowest empty state are means over any states that are degenerate with them. Those within 0.3 eV can differ, since a flatter band nearby can outweigh that state.", "The remaining notes are on the crystal's structure and ground state.", "In our tests on oxides, the gap in r²SCAN with a U missed measured ones by 0.5 eV on average, and was about as often too wide as too narrow.", "r²SCAN+U can choose the wrong magnetic order, or give one to a crystal that really has none."], "caution": "Some of these results are doubtful; see the notes after them.", "values": {"filled_shells": {"K 3p": {"electrons_per_atom": 6.0, "centre_eV": -12.68, "lower_mark_eV": -12.8, "upper_mark_eV": -12.5}, "Co 3d": {"electrons_per_atom": 7.2, "centre_eV": -2.36, "lower_mark_eV": -5.2, "upper_mark_eV": -0.2}, "Si 3p": {"electrons_per_atom": 0.9, "centre_eV": -5.78, "lower_mark_eV": -8.4, "upper_mark_eV": -2.7}, "O 2p": {"electrons_per_atom": 5.2, "centre_eV": -3.94, "lower_mark_eV": -7.5, "upper_mark_eV": -1.7}}, "shares_within_0.3_eV_of_the_valence_band_top_percent": {"Co 3d": 74, "O 2p": 23, "Si 3p": 1, "the rest": 2}, "shares_within_0.3_eV_of_the_conduction_band_bottom_percent": {"Co 3d": 2, "O 2p": 2, "Si 3p": 1, "the rest": 95}, "shares_of_the_highest_filled_state_percent": {"Co 3d": 75, "O 2p": 23, "Si 3p": 1, "the rest": 2}, "shares_of_the_lowest_empty_state_percent": {"O 2p": 1, "the rest": 99}, "other_spins_edge_below_the_valence_band_top_eV": 0.61, "other_spins_edge_above_the_conduction_band_bottom_eV": 0.11, "top_and_bottom_have_opposite_spins": true}, "structure": {"cell": {"a": 5.155, "b": 6.748, "c": 6.775, "alpha": 85.47, "beta": 68.78, "gamma": 67.56}, "sites": [["K", "1a", 0, 0, 0], ["K", "1a", 0.4545, 0.5968, 0.3903], ["Co", "1a", 0.1616, 0.1803, 0.4252], ["Si", "1a", 0.3355, 0.3929, 0.9527], ["Si", "1a", 0.6629, 0.0104, 0.6046], ["Si", "1a", 0.8017, 0.5908, 0.8022], ["O", "1a", 0.3784, 0.2592, 0.1483], ["O", "1a", 0.404, 0.964, 0.5645], ["O", "1a", 0.4626, 0.5879, 0.9301], ["O", "1a", 0.5246, 0.2495, 0.7292], ["O", "1a", 0.7638, 0.8422, 0.7814], ["O", "1a", 0.9437, 0.005, 0.3981], ["O", "1a", 0.967, 0.4646, 0.5771], ["O", "1a", 0.9807, 0.5035, 0.9713]], "relaxed_in": "r²SCAN+U (U = 2.3 eV on Co)", "starting_structure": "a guess, made by putting other elements into another crystal's structure, and relaxing or resizing it with learned potentials"}, "ground_state": {"method": "r²SCAN+U", "program": "our DFT code", "energy_above_hull_meV_per_atom": 0, "magnetic_order": "ferromagnetic", "kind_of_order_is_decided_in_this_method": false}, "notes_on_the_results": {"notes": ["The highest energy at which K 3p holds most of the states is −12.50 eV, and the next band begins 2.10 eV above that.", "The rest of the states lies in shells that aren't named, such as most elements' outer s, or in no orbital, as between the atoms. At the conduction-band bottom it is so large that the named shells are a poor description. Most metals' empty p shells aren't projected on, so their neighbours' counts and shares take in part of that weight.", "The remaining notes are on the crystal's structure and ground state.", "The magnetic order is undecided, since the lowest states are too close to rank with confidence.", "The gap depends on the order: in r²SCAN+U and on the same k-points, another state, with opposed spins and no net moment, has a gap that is 0.08 eV wider.", "The electrons with a U may settle in several states, and this is the lowest that a search found in this cell."]}, "run_times": {"this_property": ["Our DFT code, r²SCAN+U single point with density of states (14 atoms, 96 k-points, 1,053-point k-mesh for the density of states, spin-polarised): 3.1 min on 16 vCPUs (Intel Xeon)."]}}